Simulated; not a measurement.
{"formula": "PaTi2O6", "space_group": "P-31m", "property": "relaxed structure and formation energy", "method": {"name": "r²SCAN", "program": "dft", "known_error": "On compounds of Pa to Cm in our tests, with or without rVV10, it missed over 50 measured formation enthalpies by 0.07 to 0.08 eV per atom and 147 volumes by 2.2% on average. Its competing phases and elements may have used any of our builds. Put on one zero, their energies agreed within 0.13 meV per atom in nine of ten, but about one magnetic run in fifty ended in another state."}, "notes": ["A learned potential took the relaxation's first steps, and DFT finished it. No distortion of lower symmetry was looked for, except any that an order of spins or orbitals brings, so the crystal may be unstable against one.", "The values with spin–orbit coupling rest on a further run, with no atom moved and the spins started along c. All the others leave it out. With Pa to Cm we haven't tested the coupling's effect on the formation energy against measurement, and it can differ much between functionals and between programs.", "The hull is built from a list of measured and predicted phases of these elements, in the same method. Most of those were relaxed by a learned potential and then loosely by DFT, which in a few left the potential's cell as it was.", "In our tests the cohesive energies of 22 transition metals missed by 0.4 eV per atom on average, and a compound carries its elements' errors in proportion.", "In our tests the cohesive energies of Th to Cm missed by up to 1 eV per atom.", "Few compounds of Pa have been made, so a missing competing phase is likelier than usual.", "Protactinium has no stable isotope, so this crystal is radioactive.", "Its gap is called direct or indirect in the zone of the magnetic cell, which is twice as large as the crystal's primitive cell and folds its bands.", "r²SCAN can choose the wrong magnetic order, or give one to a crystal that really has none."], "caution": "Some of these results are doubtful; see the notes after them.", "structure": {"cell": {"a": 5.078, "c": 4.842}, "sites": [["Pa", "1a", 0, 0, 0], ["Ti", "2d", "1/3", "2/3", 0.5], ["O", "6k", 0.3474, 0, 0.2724]], "relaxed_in": "r²SCAN", "before_relaxation": {"source": "a calculated one from the Alexandria database", "space_group": "P-31m", "cell": {"a": 5.121, "c": 4.863}, "sites": [["Pa", "1a", 0, 0, 0], ["Ti", "2d", "1/3", "2/3", 0.5], ["O", "6k", 0.3477, 0, 0.2729]]}}, "values": {"formation_energy_eV_per_atom": -3.5, "energy_above_hull_meV_per_atom": 14, "cohesive_energy_eV_per_atom": 7.14, "band_gap_eV": 0.23, "gap_is_direct": false, "least_direct_gap_eV": 0.37, "density_g_per_cm3": 6.49, "volume_Å3_per_atom": 12.02, "magnetic_order": "antiferromagnetic", "kind_of_order_is_decided_in_this_method": false, "net_moment_μB_per_formula_unit": 0.0, "formation_energy_with_spin_orbit_eV_per_atom": -3.513, "band_gap_with_spin_orbit_eV": 0.22, "dimensions_of_bonding": 3, "is_polar": false, "nearest_neighbours_Å": {"Ti–O": 1.99, "Pa–O": 2.2}, "neighbours": {"Pa": "6 O at 2.20 Å [PaO₆ octahedron]", "Ti": "6 O at 1.99 Å [TiO₆ octahedron, angles 85 to 92°]", "O": "2 Ti at 1.99 Å (95° apart) and 1 Pa at 2.20 Å"}, "shortest_distances_of_other_pairs_Å": {"Ti–Ti": 2.93, "Pa–Ti": 3.8}, "lowest_mixture_of_other_formulas": [{"formula": "PaTiO4", "space_group": "P2/c", "share_of_atoms": 0.667, "formation_energy_eV_per_atom": -3.603, "structure_is_by_analogy": true}, {"formula": "TiO2", "space_group": "I4_1/amd", "share_of_atoms": 0.333, "formation_energy_eV_per_atom": -3.326, "structure_is_from": "the Materials Project"}], "energy_above_that_mixture_meV_per_atom": 10}, "notes_on_the_results": {"notes": ["Through its 6 O, Pa shares corners with 12 Ti. Through its 6 O, Ti shares edges with 3 Ti, and corners with 6 Pa.", "The formation energy is relative to tetragonal Pa, ω-Ti (lower in r²SCAN than its usual form) and O₂ molecules.", "The crystal lies 14 meV per atom above another structure of this formula, one built by analogy with a form of UTi₂O₆, in space group C2/m. That structure has a formation energy of −3.514 eV per atom and 12.4 Å³ per atom, and is listed with 9 atoms in its primitive cell. On its own mesh of k-points, that structure's gap is zero in r²SCAN (a full calculation may find another magnetic order, and a gap that differs by about 1 eV).", "The TiO₂ in the mixture lies 14 meV per atom below its usual form, which is in space group P4_2/mnm (COD 9001681).", "The relaxed crystal is itself among the listed phases, one built by analogy with a form of ThTi₂O₆.", "The magnetic order is undecided, since the states that were compared may fill their orbitals differently.", "In its magnetic order, a distortion strains the crystal by up to 1.0% and shifts atoms by up to 0.07 Å, which is averaged out in the structure that is given. Before that averaging, Ti has 6 O (2 at 1.96, 2 at 1.98 and 2 at 2.04 Å).", "Spin–orbit coupling changes the gap by at most a third, and on average narrows the direct gaps by under a third of the least one, so the bands are taken not to be inverted by it.", "In r²SCAN, a gap as narrow as this crystal's is often half the real one, or less."]}, "run_times": {"relaxation_and_ground_state": ["The learned potential PET-MAD, first guess at the structure, which DFT may not use (9 atoms): 13 s on 4 vCPUs (Intel Xeon).", "r²SCAN single point, 12 runs: from 8 s (9 atoms, 6×6×6 k-mesh, light settings) to 19 s (9 atoms, 5×5×5 k-mesh, spin-polarised, light settings) on 4 vCPUs (Intel Xeon), summing to 2.5 min.", "r²SCAN single point, 9 runs (spin-polarised): from 7 s (18 atoms, 108 k-points, light settings) to 40 s (18 atoms, 256 k-points) on 16 vCPUs (Intel Xeon), summing to 2.5 min.", "r²SCAN relaxation, 8 runs (spin-polarised): from 10 s (9 atoms, 8×8×8 k-mesh, 6 steps) to 86 s (36 atoms, 96 k-points, 10 steps) on 16 vCPUs (Intel Xeon), summing to 6.4 min.", "r²SCAN single point with band energies, 3 runs (18 atoms, spin-polarised): from 10 s (60 k-points, bands at 14 k-points) to 40 s (256 k-points, bands at 304 k-points) on 16 vCPUs (Intel Xeon), summing to 75 s.", "r²SCAN+SOC single point with band energies, 2 runs (18 atoms, 60 k-points): 43 s (bands at 14 k-points) and 60 s (with a search for the band edges over many further k-points) on 16 vCPUs (Intel Xeon).", "Together these used 3.3 vCPU-hours."]}}